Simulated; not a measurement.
{"formula": "Sc4Pd5Au", "space_group": "C2/m", "property": "Bader charges", "method": {"name": "r²SCAN, with Bader's analysis of the density", "program": "our DFT code", "known_error": "In our tests on over 100 crystals, our DFT code's and VASP's mean charges of an element differed by 0.01 e in the median, and by about 0.3 e at most, in perchlorates, where our DFT code's match a calculation with all the electrons."}, "notes": ["Sites are numbered by element in the order of the structure's list, and are given only where an element's atoms differ by 0.05 e or more.", "A Bader charge is not an oxidation state: in a salt it's usually smaller, and in an alloy it also counts how the atoms share the space.", "Our own script averages the atoms' charges, and gives any maximum of the density on a bond between two like atoms of a non-metal or metalloid to those atoms.", "Electrons between the atoms, as in an electride, count as an atom's unless the density has a maximum there.", "The values leave out spin–orbit coupling."], "structure": {"cell": {"a": 14.814, "b": 4.491, "c": 5.597, "beta": 111.17}, "sites": [["Sc", "4i", 0.1985, 0, 0.7875], ["Sc", "4i", 0.4104, 0, 0.6771], ["Pd", "2a", 0, 0, 0], ["Pd", "4i", 0.2105, 0, 0.3051], ["Pd", "4i", 0.389, 0, 0.1441], ["Au", "2c", 0, 0, 0.5]], "relaxed_in": "r²SCAN", "starting_structure": "a calculated one from the Alexandria database"}, "values": {"mean_charges_e": {"Sc": 1.63, "Pd": -1.08, "Au": -1.11}, "charges_of_unlike_sites_e": {"Pd1": -0.58, "Pd2": -1.27, "Pd3": -1.15}, "mean_basin_volumes_Å3": {"Sc": 10.5, "Pd": 21.7, "Au": 23.5}}, "ground_state": {"method": "r²SCAN", "program": "our DFT code", "energy_above_hull_meV_per_atom": 46, "magnetic_order": "none"}, "run_times": {"this_property": ["Our DFT code, r²SCAN single point with Bader charges (10 atoms, 540 k-points): 18 s on 16 vCPUs (AMD EPYC)."]}}